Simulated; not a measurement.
{"material": "amorphous SiO₂/largely crystalline HfO₂ with an oxide layer of 50% Eu and 50% Zr", "family": "dipole layers between amorphous silica and largely crystalline hafnia", "design": {"dopant": "Zr", "codopant": "Eu", "share": 50}, "added_cations_1e14_per_cm2": {"Eu": 3.63, "Zr": 3.63}, "method": "Learned potentials made this structure. NEP89 quenched the two films, and PET-MAD relaxed them, and then, with every mass set to 25 u, melted the middle of the stack at 5000 K, held it at 3200 K for 4.5 ps, cooled it to 1400 K in 9 ps and then to 100 K, and relaxed it. r²SCAN in VASP at 420 eV (PAW, Γ point, dipole correction) then relaxed it for up to 12 steps, towards 0.12 eV/Å. Atoms tagged 0 stayed where the potentials put them, and those tagged 2 moved as one body. A threshold shift is the vacuum step of a blank, which is the same stack with a layer of HfO₂, less this stack's. The learned potential is poor for open 4f shells, so it melted Y in place of Eu, and only the DFT relaxation tells the two apart. There Eu is trivalent, with its 4f electrons held in the core, so their levels are left out of the gap. Our DFT code has no PAW file of Eu, Gd or Yb with 4f in the core, so VASP calculated these cells. The undoped ones are our DFT code's.", "check_against_measurements": "This method missed its check: for six elements, differences between mean shifts were 0.32 V off, where 0.25 was allowed and predicting no change gives 0.44. That supports a large change's direction, and not its size. The other quantities are unchecked. No measured shift was compared for Eu. No measured shift was compared for Zr.", "limits": "There is no silicon channel, gate metal or fixed charge, and the layer was put at the interface by hand. The potentials have no explicit long-range electrostatics. PET-MAD's energies favour large dipoles more than r²SCAN's do, so it probably exaggerates differences between layers. The slab's free faces can set its gap. The melt's height is fixed by an assumed volume for each oxide, which the added thickness mostly repeats.", "note": "This is one small glass. Its step scatters from glass to glass by 0.6 to 1.2 V, depending on the layer, so only the mean of many is a prediction. A state's shares are of its weight inside VASP's PAW spheres, and another division would give other shares.", "zero_of_the_shifts": "The blank only adds HfO₂ to HfO₂, which should shift nothing, yet its vacuum step lies 0.26 ± 0.05 V from that of the stack with no layer, for an unknown cause. So the zero of these shifts is unsure by about that much, and those from the blank were mostly more negative than the measured ones.", "threshold_shift_of_all_cells_V": {"mean": -0.274, "standard_error": 0.07, "cells": 127, "mean_from_the_stack_with_no_layer": -0.013}, "r2SCAN": {"vacuum_step_hafnia_less_silica_eV": 0.853, "slab_gap_eV": 3.644, "highest_filled_state_shares": {"O": 0.93, "Si": 0.0, "Hf": 0.01, "Eu": 0.03, "Zr": 0.03}, "lowest_empty_state_shares": {"O": 0.57, "Si": 0.41, "Hf": 0.0, "Eu": 0.01, "Zr": 0.01}, "threshold_shift_V": -1.307, "largest_force_left_eV_per_angstrom": 0.11, "dopants": {"Eu": {"effective_coordination_number": 5.6, "oxygen_bond_angstrom": 2.34, "share_of_its_oxygens_on_Si": 0.38, "share_of_its_oxygens_on_Hf": 0.52}, "Zr": {"effective_coordination_number": 4.82, "oxygen_bond_angstrom": 2.037, "share_of_its_oxygens_on_Si": 0.33, "share_of_its_oxygens_on_Hf": 0.5}}, "Si_O_Si_bridges": 41, "oxygens_on_one_Si": 13, "O_O_bonds": 0}, "structure_from_the_learned_potentials": {"cell_angstrom": [10.5, 10.5, 30.0], "elements": "O O Si Si Si O O O Si O O Si O O Si O Si O Si Si O O O O O Si O Si O O O O Si O Si Si O O Si O O O O Si O O O O O O Si O O Si O O O O O O Si O Si O Si Si O O O Si Si O O O O O O O Hf O O Hf O Hf O Hf Hf O Hf O Hf Hf O O Hf O O O Hf O O O O O O Hf O O Hf O O Hf O O Hf O Hf O Hf O Hf Hf Hf O Hf O Hf O O O Hf O O O O O O O O O Hf O O Hf O O O O Eu O O Eu Zr O O O O O Zr Zr O Eu O Eu O Zr", "tags": "1110001110011001101110100001111000000010001001111010111100111110101110002211112111212211122112112221222112211121111121111221221112121211221111121111111111111111111111", "positions_angstrom": [[8.638, 8.325, 16.79], [0.16, 1.056, 9.997], [5.496, 8.144, 12.986], [5.177, 0.056, 7.178], [10.236, 8.836, 7.564], [8.065, 0.122, 8.878], [3.172, 4.134, 12.435], [2.604, 10.475, 10.731], [2.278, 0.798, 14.4], [1.141, 4.42, 7.958], [4.697, 5.555, 5.998], [3.125, 3.775, 14.083], [4.485, 4.227, 14.815], [2.021, 5.082, 5.593], [1.091, 3.98, 6.392], [4.62, 9.032, 11.909], [9.612, 7.877, 15.517], [6.965, 6.523, 7.141], [9.543, 10.388, 10.052], [6.013, 3.76, 9.648], [0.814, 6.259, 9.662], [5.476, 10.496, 8.741], [8.819, 10.36, 11.43], [4.266, 1.364, 6.779], [8.49, 2.088, 7.149], [3.159, 6.142, 6.124], [2.283, 10.496, 5.808], [6.534, 0.826, 9.618], [1.864, 4.658, 14.494], [2.185, 2.536, 10.55], [6.943, 7.79, 12.228], [9.384, 10.019, 6.768], [2.674, 8.983, 6.322], [4.204, 9.258, 6.899], [2.622, 1.268, 6.792], [8.585, 3.684, 6.805], [8.774, 4.814, 7.985], [2.877, 6.382, 7.711], [1.792, 1.096, 9.923], [6.706, 0.15, 6.572], [2.934, 7.616, 5.44], [1.292, 8.655, 7.153], [2.894, 10.247, 13.371], [8.154, 0.487, 7.3], [1.854, 2.555, 6.213], [9.667, 7.221, 11.77], [3.008, 4.962, 9.964], [0.362, 8.866, 15.709], [3.221, 2.164, 14.369], [9.471, 7.399, 7.372], [3.272, 3.653, 10.887], [7.084, 4.106, 6.214], [8.078, 5.561, 13.021], [8.168, 4.414, 11.795], [6.701, 2.371, 9.117], [8.559, 0.478, 14.358], [10.009, 3.853, 5.959], [5.543, 4.683, 8.362], [6.92, 0.657, 19.866], [8.534, 6.739, 9.572], [9.864, 6.268, 10.435], [2.587, 7.385, 15.002], [3.046, 9.465, 11.948], [2.164, 1.002, 8.351], [8.351, 7.225, 12.779], [2.068, 5.464, 8.774], [9.556, 4.759, 11.004], [6.343, 0.693, 11.15], [8.109, 2.941, 12.415], [8.352, 6.4, 8.004], [6.032, 5.204, 6.888], [10.206, 9.215, 9.145], [9.355, 3.261, 22.916], [1.849, 10.121, 22.297], [7.319, 4.717, 20.896], [0.191, 6.482, 18.612], [1.064, 2.439, 16.483], [4.294, 8.427, 16.884], [3.292, 8.522, 22.745], [4.171, 2.81, 17.478], [6.971, 3.385, 15.722], [2.248, 8.709, 16.356], [9.934, 8.605, 24.56], [5.823, 3.601, 21.686], [1.88, 1.526, 24.222], [3.061, 1.485, 22.559], [9.279, 7.956, 18.738], [4.945, 5.633, 21.746], [5.453, 1.747, 18.921], [4.109, 3.303, 22.712], [8.667, 1.342, 22.711], [0.486, 10.402, 20.592], [7.816, 6.791, 19.353], [6.791, 4.677, 23.456], [5.893, 10.408, 21.597], [8.836, 0.926, 16.974], [9.746, 6.955, 22.674], [7.193, 7.668, 24.487], [5.917, 6.541, 23.535], [0.895, 0.477, 18.687], [9.86, 10.096, 22.42], [1.485, 3.477, 22.422], [1.961, 8.573, 24.376], [6.853, 1.998, 22.24], [9.674, 3.638, 15.093], [0.606, 6.848, 24.135], [1.703, 6.737, 22.437], [2.394, 5.113, 20.484], [6.068, 6.919, 20.469], [6.689, 6.321, 15.72], [1.872, 4.952, 24.445], [5.366, 2.398, 15.627], [9.696, 1.563, 20.878], [5.963, 0.961, 16.975], [8.678, 1.329, 18.895], [0.183, 8.337, 20.458], [8.7, 5.165, 22.676], [8.743, 8.054, 14.121], [0.777, 3.309, 20.434], [2.919, 5.45, 17.111], [1.553, 7.02, 20.057], [3.004, 5.098, 22.736], [0.492, 3.31, 24.116], [9.133, 9.848, 19.41], [8.362, 8.464, 23.082], [9.876, 1.344, 24.404], [4.085, 8.765, 18.833], [9.898, 4.822, 20.858], [5.04, 3.616, 19.791], [7.36, 10.258, 23.08], [3.613, 4.632, 18.753], [9.896, 5.135, 24.457], [8.832, 5.025, 17.346], [5.377, 8.313, 22.298], [7.424, 6.936, 22.068], [3.092, 8.287, 20.707], [3.922, 6.688, 23.797], [4.288, 10.445, 22.983], [1.85, 1.575, 20.875], [4.651, 6.499, 19.063], [8.522, 4.554, 19.232], [5.79, 8.874, 19.958], [2.132, 8.213, 18.34], [0.668, 10.194, 24.01], [7.328, 2.902, 18.789], [9.899, 3.077, 18.905], [4.59, 6.807, 13.317], [5.861, 8.88, 14.366], [0.742, 4.731, 16.537], [0.771, 1.125, 14.068], [1.979, 3.354, 18.787], [4.609, 6.48, 15.679], [7.525, 1.078, 12.778], [3.845, 0.266, 18.622], [2.105, 8.181, 11.897], [4.669, 1.372, 20.924], [6.033, 1.222, 14.139], [2.554, 0.219, 15.938], [8.086, 5.007, 15.526], [9.895, 1.751, 15.425], [4.748, 3.193, 10.482], [7.104, 10.018, 15.744], [6.956, 4.558, 10.687], [2.419, 6.508, 13.083], [10.023, 6.323, 15.458], [2.281, 1.543, 17.794]]}, "structure_after_r2SCAN": {"cell_angstrom": [10.5, 10.5, 30.0], "elements": "O O Si Si Si O O O Si O O Si O O Si O Si O Si Si O O O O O Si O Si O O O O Si O Si Si O O Si O O O O Si O O O O O O Si O O Si O O O O O O Si O Si O Si Si O O O Si Si O O O O O O O Hf O O Hf O Hf O Hf Hf O Hf O Hf Hf O O Hf O O O Hf O O O O O O Hf O O Hf O O Hf O O Hf O Hf O Hf O Hf Hf Hf O Hf O Hf O O O Hf O O O O O O O O O Hf O O Hf O O O O Eu O O Eu Zr O O O O O Zr Zr O Eu O Eu O Zr", "tags": "1110001110011001101110100001111000000010001001111010111100111110101110002211112111212211122112112221222112211121111121111221221112121211221111121111111111111111111111", "positions_angstrom": [[8.896, 8.102, 16.676], [0.176, 1.017, 10.024], [5.57, 7.97, 12.747], [5.177, 0.056, 7.178], [10.236, 8.836, 7.564], [8.065, 0.122, 8.878], [3.272, 4.023, 12.383], [2.669, 10.404, 10.637], [2.471, 0.605, 14.241], [1.141, 4.42, 7.958], [4.697, 5.555, 5.998], [3.233, 3.602, 14.009], [4.613, 4.055, 14.694], [2.021, 5.082, 5.593], [1.091, 3.98, 6.392], [4.738, 8.859, 11.628], [9.813, 7.689, 15.366], [6.965, 6.523, 7.141], [9.552, 10.36, 10.061], [6.043, 3.728, 9.609], [0.844, 6.302, 9.591], [5.476, 10.496, 8.741], [8.812, 10.229, 11.413], [4.266, 1.364, 6.779], [8.49, 2.088, 7.149], [3.159, 6.142, 6.124], [2.283, 10.496, 5.808], [6.544, 0.82, 9.607], [1.954, 4.435, 14.43], [2.202, 2.48, 10.544], [7.057, 7.627, 12.066], [9.384, 10.019, 6.768], [2.674, 8.983, 6.322], [4.204, 9.258, 6.899], [2.622, 1.268, 6.792], [8.585, 3.684, 6.805], [8.774, 4.814, 7.985], [2.877, 6.382, 7.711], [1.81, 1.044, 9.927], [6.706, 0.15, 6.572], [2.934, 7.616, 5.44], [1.292, 8.655, 7.153], [3.139, 10.071, 13.219], [8.154, 0.487, 7.3], [1.854, 2.555, 6.213], [9.779, 7.146, 11.729], [2.978, 4.922, 9.967], [0.575, 8.68, 15.496], [3.386, 1.987, 14.225], [9.471, 7.399, 7.372], [3.3, 3.59, 10.841], [7.084, 4.106, 6.214], [8.218, 5.444, 12.917], [8.278, 4.32, 11.685], [6.717, 2.347, 9.049], [8.694, 0.294, 14.219], [10.009, 3.853, 5.959], [5.543, 4.683, 8.362], [7.108, 0.398, 19.651], [8.556, 6.738, 9.565], [9.913, 6.244, 10.374], [2.775, 7.21, 14.854], [3.175, 9.327, 11.775], [2.164, 1.002, 8.351], [8.442, 7.118, 12.711], [2.068, 5.464, 8.774], [9.638, 4.7, 10.853], [6.364, 0.702, 11.134], [8.258, 2.846, 12.279], [8.352, 6.4, 8.004], [6.032, 5.204, 6.888], [10.206, 9.215, 9.145], [9.548, 3.009, 22.665], [2.042, 9.87, 22.046], [7.502, 4.484, 20.668], [0.412, 6.226, 18.412], [1.261, 2.164, 16.302], [4.505, 8.275, 16.689], [3.484, 8.27, 22.495], [4.34, 2.592, 17.326], [7.018, 3.319, 15.631], [2.448, 8.526, 16.196], [10.126, 8.353, 24.31], [6.035, 3.37, 21.503], [2.072, 1.275, 23.971], [3.253, 1.233, 22.308], [9.503, 7.71, 18.596], [5.148, 5.388, 21.523], [5.653, 1.512, 18.751], [4.302, 3.052, 22.461], [8.859, 1.09, 22.461], [0.68, 10.148, 20.374], [8.033, 6.551, 19.172], [6.983, 4.426, 23.206], [6.082, 10.148, 21.375], [9.024, 0.656, 16.81], [9.938, 6.703, 22.424], [7.385, 7.416, 24.236], [6.11, 6.29, 23.285], [1.07, 0.185, 18.46], [10.053, 9.844, 22.17], [1.677, 3.225, 22.172], [2.153, 8.321, 24.125], [7.047, 1.746, 22.004], [9.771, 3.355, 14.966], [0.799, 6.596, 23.885], [1.896, 6.485, 22.186], [2.61, 4.881, 20.265], [6.272, 6.664, 20.245], [6.982, 6.261, 15.424], [2.065, 4.7, 24.194], [5.486, 2.235, 15.525], [9.91, 1.337, 20.638], [6.133, 0.784, 16.817], [8.867, 1.075, 18.711], [0.42, 8.097, 20.223], [8.892, 4.913, 22.426], [8.852, 7.957, 14.033], [0.945, 3.054, 20.214], [3.12, 5.231, 16.963], [1.775, 6.765, 19.843], [3.196, 4.846, 22.486], [0.684, 3.058, 23.866], [9.324, 9.606, 19.255], [8.555, 8.213, 22.831], [10.068, 1.093, 24.153], [4.292, 8.532, 18.641], [10.078, 4.564, 20.635], [5.24, 3.367, 19.612], [7.552, 10.006, 22.829], [3.824, 4.382, 18.562], [10.089, 4.884, 24.206], [8.976, 4.87, 17.176], [5.569, 8.061, 22.048], [7.615, 6.689, 21.839], [3.31, 8.022, 20.478], [4.114, 6.436, 23.546], [4.48, 10.194, 22.733], [2.044, 1.33, 20.61], [4.878, 6.243, 18.836], [8.695, 4.298, 19.032], [6.0, 8.617, 19.713], [2.347, 7.965, 18.13], [0.86, 9.943, 23.759], [7.527, 2.645, 18.608], [10.088, 2.854, 18.652], [4.667, 6.63, 13.046], [5.896, 8.696, 14.139], [0.897, 4.487, 16.515], [0.964, 0.898, 13.863], [2.146, 3.143, 18.576], [4.843, 6.317, 15.478], [7.625, 1.002, 12.729], [4.036, 0.017, 18.428], [2.203, 8.07, 11.709], [4.849, 1.097, 20.698], [6.15, 1.066, 14.054], [2.755, 0.016, 15.768], [8.28, 4.823, 15.346], [10.098, 1.479, 15.276], [4.762, 3.144, 10.387], [7.216, 9.736, 15.612], [7.023, 4.492, 10.629], [2.411, 6.349, 12.948], [10.21, 6.135, 15.224], [2.466, 1.297, 17.648]]}, "run_times": ["melt and quench of 2 cells with the learned potential PET-MAD, 64 runs (166 atoms): 3,130 to 5,239 s each on 4 vCPUs (AMD EPYC, Intel Xeon).", "r²SCAN relaxation in VASP, 128 runs (166 atoms): 823 to 12,157 s each on 16 vCPUs (AMD EPYC, Intel Xeon).", "HSE06 single point in VASP, 4 runs (166 atoms): 1,653 to 2,322 s each on 16 vCPUs (AMD EPYC, Intel Xeon)."]}